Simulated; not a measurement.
{"formula": "Bi3O3S", "space_group": "R-3", "property": "Seebeck coefficient against doping and temperature", "of": {"carriers": "electrons"}, "method": {"name": "Boltzmann equation at a constant relaxation time, on HSE06's bands with spin–orbit coupling, as our own script fitted them to its levels and r²SCAN's", "program": "The DFT code and BoltzTraP2 26.3.1", "known_error": "In our tests on five undoped semimetals at 300 K, it had the wrong sign in two, and missed the measured coefficients by 8 to 79 μV/K, while it gave another, Fe₂VAl, a false gap of about 1 eV. In later tests with the DFT code on ScAs and WSi₂, whose bands overlap by over 1 eV, it had the right signs, and missed their small coefficients by up to 7 μV/K. Our only test on a doped crystal whose bands overlap by over 0.1 eV in r²SCAN was Cu₃SbSe₄, which is really a semiconductor, and there it missed measured coefficients by up to 370 μV/K."}, "notes": ["BoltzTraP2 interpolated the bands from 639 k-points that symmetry leaves distinct, and misses further points near the edges by about 1 meV.", "Each mass is that of one parabolic band with as many electrons and the same conductivity or Seebeck coefficient. Those are of the electrons alone, and count the undoped crystal's own among them.", "The values without an axis are for grains of all orientations side by side.", "While one sign of carrier conducts, the coefficient depends on how the relaxation time changes with energy, and not on its length. The second set of values has scattering in proportion to the density of states, which in doped crystals missed measurements by more, nearly always falling short, and sometimes had the wrong sign. Among undoped semimetals it had the measured sign in CoSi, NbP, NbAs, TaAs and ScAs, but on r²SCAN's bands not in Fe₂VAl.", "Doping only moves the Fermi level in the static crystal's bands, which is crude at 10²¹ per cm³. Phonon drag and polarons are left out, and whether the crystal can be so doped or so heated isn't calculated."], "caution": "Some of these results are doubtful; see the notes after them.", "values": {"net_doping_per_cm3": [1e+18, 1e+19, 1e+20, 1e+21], "seebeck_coefficient_microvolt_per_K": {"300 K": [0, -1, -4, -19], "600 K": [-1, -2, -4, -18], "900 K": [1, 1, 0, -7]}, "seebeck_coefficient_with_scattering_by_density_of_states_microvolt_per_K": {"300 K": [-28, -28, -28, -9], "600 K": [-15, -15, -16, -14], "900 K": [-4, -4, -5, -8]}, "seebeck_coefficient_by_axis_microvolt_per_K": {"a": {"300 K": [-19, -19, -22, -23], "600 K": [-28, -28, -29, -30], "900 K": [-28, -28, -28, -26]}, "c": {"300 K": [56, 55, 51, 4], "600 K": [72, 72, 71, 41], "900 K": [78, 78, 79, 70]}}, "conductivity_over_relaxation_time_1e18_per_ohm_m_s": {"300 K": [47, 47, 47, 58], "600 K": [53, 53, 53, 58], "900 K": [57, 57, 57, 59]}, "conductivity_over_relaxation_time_by_axis_1e18_per_ohm_m_s": {"a": {"300 K": [52, 52, 54, 74], "600 K": [58, 59, 59, 73], "900 K": [62, 62, 63, 71]}, "c": {"300 K": [36, 35, 33, 26], "600 K": [42, 42, 40, 30], "900 K": [46, 46, 45, 34]}}, "undoped_seebeck_coefficient_microvolt_per_K": {"300 K": 0, "600 K": -1, "900 K": 1}, "undoped_seebeck_coefficient_with_scattering_by_density_of_states_microvolt_per_K": {"300 K": -28, "600 K": -15, "900 K": -4}, "undoped_seebeck_coefficient_by_axis_microvolt_per_K": {"a": {"300 K": -19, "600 K": -28, "900 K": -28}, "c": {"300 K": 56, "600 K": 72, "900 K": 78}}, "undoped_conductivity_over_relaxation_time_1e18_per_ohm_m_s": {"300 K": 47, "600 K": 53, "900 K": 57}, "undoped_conductivity_over_relaxation_time_by_axis_1e18_per_ohm_m_s": {"a": {"300 K": 52, "600 K": 58, "900 K": 62}, "c": {"300 K": 36, "600 K": 42, "900 K": 46}}, "undoped_carriers_of_each_sign_per_cm3": {"300 K": 4.6e+20, "600 K": 6.1e+20, "900 K": 7.9e+20}, "fermi_level_above_the_conduction_band_bottom_eV": {"300 K": [0.11, 0.11, 0.12, 0.21], "600 K": [0.12, 0.12, 0.12, 0.2], "900 K": [0.12, 0.12, 0.13, 0.2]}, "conductivity_mass_in_electron_masses": {"300 K": [0.54, 0.54, 0.55, 0.71], "600 K": [0.65, 0.65, 0.66, 0.8], "900 K": [0.79, 0.8, 0.81, 0.95]}, "seebeck_mass_in_electron_masses": {"300 K": [1.5, 1.5, 1.5, 1.2], "600 K": [1.4, 1.4, 1.3, 1.1], "900 K": [1.2, 1.2, 1.2, 0.94]}, "highest_power_factor_over_relaxation_time_1e10_W_per_m_K2_s": {"300 K": 2.1, "600 K": 1.8, "900 K": 0.32}, "doping_at_that_power_factor_per_cm3": {"300 K": 9e+20, "600 K": 1e+21, "900 K": 1e+21}, "seebeck_coefficient_at_that_power_factor_microvolt_per_K": {"300 K": -20, "600 K": -18, "900 K": -7}, "overlap_of_these_bands_eV": 0.6}, "structure": {"cell": {"a": 6.926, "c": 20.397}, "sites": [["Bi", "18f", -0.0012, 0.3596, 0.0745], ["O", "18f", 0.0236, 0.7447, 0.7014], ["S", "6c", 0, 0, 0.1683]], "relaxed_in": "r²SCAN", "starting_structure": "a calculated one from the Alexandria database"}, "ground_state": {"method": "r²SCAN", "program": "dft", "energy_above_hull_meV_per_atom": 124, "magnetic_order": "none"}, "notes_on_the_results": {"notes": ["The bands are r²SCAN's, corrected by a fit to HSE06's own levels at 46 k-points. Near the edges the fit misses a point that is left out of it by about 10 meV, on average.", "The bands have an overlap of 0.60 eV, against an overlap of 0.52 eV in r²SCAN with spin–orbit coupling. A narrow gap or an overlap can change much with the method, and these results with it. HSE06 was made self-consistent on a thin k-mesh, which can widen a narrow gap by about 0.05 eV.", "Within 0.3 eV of their bottom, the conduction bands have minima at a point near k = (0.25, 0.35, 0.36) (6 valleys). Here k is in the reciprocal axes of the conventional cell. Valleys with a barrier of under 15 meV between them count as one.", "If the real crystal has a gap, even HSE06 may leave it too narrow or closed, since the structure was relaxed without one, which can move the bonds that set it.", "The undoped crystal's own electrons and holes change the coefficient by 10 μV/K or more up to 10²¹ per cm³ at 300 K, up to 10²¹ at 600 K and up to 10²¹ at 900 K, and the second set's often at heavier doping and lower temperature too. Those values, of which some even have their sign reversed, hang on the overlap, and on giving electrons and holes the same relaxation time.", "The undoped values hang on the overlap, and the coefficient above all on the assumption that electrons and holes have the same relaxation time. At 900 K the two sets disagree even in its sign, so the bands alone don't settle it.", "The highest power factor is sought among the dopings of 10¹⁷ to 10²¹ per cm³ that give the coefficient the carriers' own sign, and leave the Fermi level within 0.5 eV of the overlap. At 600 and 900 K it is still rising at one of those limits. At 300, 600 and 900 K its coefficient is under 100 μV/K in size, so the carriers' own conduction of heat would leave a poor thermoelectric."]}, "run_times": {"this_property": ["r²SCAN+SOC single point with band energies, 12 runs (14 atoms, 200 k-points): from 24 s (bands at 90 k-points) to 1.9 min (bands at 91 k-points) on 16 vCPUs, summing to 10 min.", "Gaussian-process model of a hybrid's correction to the bands, 4 runs: 1 to 2 s each on 4 vCPUs (AMD EPYC), summing to 7 s.", "HSE06+SOC single point with band energies, 3 runs (14 atoms, 16 k-points, light settings): from 2.1 min (bands at 12 k-points) to 3.2 min (bands at 18 k-points) on 16 vCPUs (Intel Xeon), summing to 7.7 min.", "BoltzTraP2, band interpolation and Boltzmann transport (14 atoms, 7 bands, 639 irreducible k-points): 27 s on 4 vCPUs (AMD EPYC).", "BoltzTraP2, band interpolation and search for valleys (14 atoms, 7 bands, 639 irreducible k-points): 17 s on 4 vCPUs (AMD EPYC).", "Together these used 4.9 vCPU-hours."]}}